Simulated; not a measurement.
{"formula": "Ba2PdPtBi4", "space_group": "Amm2", "property": "plasma frequency and Fermi velocity", "method": {"name": "r²SCAN+rVV10", "program": "The DFT code and BoltzTraP2 26.3.1", "known_error": "In our tests on 28 metals, its plasma frequencies missed the measured ones by 13% in the median and were mostly too high, most of all in the magnets Fe and FeSn, at 1.7 and 2.6 times the measured."}, "notes": ["BoltzTraP2 interpolated the bands from 1008 irreducible k-points. The sums over the Fermi surface are at 300 K, without spin–orbit coupling. The plasma frequency is Drude's, unscreened. All electrons are taken to have one mean free path λ, which isn't calculated. Correlations that make electrons heavier are left out."], "structure": {"cell": {"a": 5.131, "b": 4.996, "c": 19.051}, "sites": [["Ba", "2a", 0, 0, 0], ["Ba", "2b", 0.5, 0, 0.2148], ["Pd", "2a", 0, 0, 0.7951], ["Pt", "2b", 0.5, 0, 0.4198], ["Bi", "2a", 0, 0, 0.3593], ["Bi", "2a", 0, 0, 0.6525], ["Bi", "2b", 0.5, 0, 0.5629], ["Bi", "2b", 0.5, 0, 0.8556]], "relaxed_in": "r²SCAN+rVV10", "starting_structure": "a calculated one from the Open Quantum Materials Database"}, "values": {"plasma_frequency_eV": 3.45, "rms_fermi_velocity_1e5_m_per_s": 6.47, "resistivity_times_mean_free_path_1e-16_ohm_m2": 28.6, "lowest_plasma_frequency_eV": 2.17, "highest_plasma_frequency_eV": 4.2, "resistivity_times_mean_free_path_along_best_axis_1e-16_ohm_m2": 19.6, "resistivity_times_mean_free_path_along_worst_axis_1e-16_ohm_m2": 66.1}, "ground_state": {"method": "r²SCAN+rVV10", "program": "dft", "energy_above_hull_meV_per_atom": 2, "magnetic_order": "none"}, "notes_on_the_results": {"notes": ["The plasma frequency is 4.20 eV along a, 3.64 along b and 2.17 along c, with a root mean square of 3.45. On their own k-mesh, these sums have 0.33 states per eV and atom at the Fermi level.", "The resistivity times λ is 19.6 × 10⁻¹⁶ Ω m² along a, 25.8 along b and 66.1 along c, with a harmonic mean of 28.6."]}, "run_times": {"this_property": ["r²SCAN+rVV10 single point with band energies, 7 runs (8 atoms, 216 k-points): from 13 s (bands at 65 k-points) to 44 s (bands at 1,008 k-points) on 16 vCPUs (AMD EPYC), summing to 2.9 min.", "BoltzTraP2, band interpolation and Boltzmann transport, 4 runs (8 atoms, 5 bands): from 4 s (65 irreducible k-points) to 8 s (1,008 irreducible k-points) on 4 vCPUs (AMD EPYC), summing to 20 s.", "Together these used 48 vCPU-minutes."]}}